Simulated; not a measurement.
{"material": "amorphous SiO₂/largely crystalline HfO₂ with an oxide layer of 50% Li and 50% Sr", "family": "dipole layers between amorphous silica and largely crystalline hafnia", "design": {"dopant": "Sr", "codopant": "Li", "share": 50}, "added_cations_1e14_per_cm2": {"Li": 3.63, "Sr": 3.63}, "method": "Learned potentials made this structure. NEP89 quenched the two films, and PET-MAD relaxed them, and then, with every mass set to 25 u, melted the middle of the stack at 5000 K, held it at 3200 K for 4.5 ps, cooled it to 1400 K in 9 ps and then to 100 K, and relaxed it. r²SCAN at 500 eV (PAW, Γ point, dipole correction) then relaxed it for up to 12 steps, towards 0.12 eV/Å. Atoms tagged 0 stayed where the potentials put them, and those tagged 2 moved as one body. The undoped stacks' and crystalline oxides' values were calculated beforehand in the DFT code, with the same PAW files. A threshold shift is the vacuum step of a blank, which is the same stack with a layer of HfO₂, less this stack's.", "check_against_measurements": "This method missed its check: for six elements, differences between mean shifts were 0.32 V off, where 0.25 was allowed and predicting no change gives 0.44. That supports a large change's direction, and not its size. The other quantities are unchecked. No measured shift was compared for Li. Measured with Sr alone, in other stacks: the most negative of five caps of unknown dose (Kirsch et al., Applied Physics Letters, 2008), whose shifts were 0.25 to 0.6 V in size (Sivasubramani et al., VLSI Symposium 2007).", "limits": "There is no silicon channel, gate metal or fixed charge, and the layer was put at the interface by hand. The potentials have no explicit long-range electrostatics. PET-MAD's energies favour large dipoles more than r²SCAN's do, so it probably exaggerates differences between layers. The slab's free faces can set its gap. The melt's height is fixed by an assumed volume for each oxide, which the added thickness mostly repeats.", "note": "This is one small glass. Its step scatters from glass to glass by 0.6 to 1.2 V, depending on the layer, so only the mean of many is a prediction. A state's shares are as the DFT code divides it among the atoms, and another division would give other shares.", "zero_of_the_shifts": "The blank only adds HfO₂ to HfO₂, which should shift nothing, yet its vacuum step lies 0.26 ± 0.05 V from that of the stack with no layer, for an unknown cause. So the zero of these shifts is unsure by about that much, and those from the blank were mostly more negative than the measured ones.", "threshold_shift_of_all_cells_V": {"mean": -0.884, "standard_error": 0.082, "cells": 128, "mean_from_the_stack_with_no_layer": -0.619}, "r2SCAN": {"vacuum_step_hafnia_less_silica_eV": 0.61, "slab_gap_eV": 3.417, "highest_filled_state_shares": {"Si": 0.0, "O": 0.94, "Hf": 0.04, "Li": 0.01, "Sr": 0.0}, "lowest_empty_state_shares": {"Si": 0.3, "O": 0.66, "Hf": 0.0, "Li": 0.03, "Sr": 0.01}, "threshold_shift_V": -2.475, "largest_force_left_eV_per_angstrom": 0.245, "dopants": {"Li": {"effective_coordination_number": 3.04, "oxygen_bond_angstrom": 1.97, "share_of_its_oxygens_on_Si": 0.64, "share_of_its_oxygens_on_Hf": 0.45}, "Sr": {"effective_coordination_number": 5.2, "oxygen_bond_angstrom": 2.546, "share_of_its_oxygens_on_Si": 0.56, "share_of_its_oxygens_on_Hf": 0.56}}, "Si_O_Si_bridges": 43, "oxygens_on_one_Si": 10, "O_O_bonds": 0}, "structure_from_the_learned_potentials": {"cell_angstrom": [10.5, 10.5, 28.0], "elements": "Si O O O O Si O Si O O O O O O O O Si O O O O Si Si O Si Si Si Si O O O O O O O O O Si O O O Si Si O O O Si O Si Si Si Si O O Si O O O O O O O Si Si O O Si Si O Si O O O O O O O Hf O O O O O O Hf Hf Hf Hf Hf Hf Hf O O Hf Hf Hf Hf Hf Hf Hf Hf Hf Hf O O O O O Hf O O O Hf O O Hf O O O O O O O O O O O O O Hf O O Hf O O O O O Hf O O O O O O O Li Li O Li Sr Sr O O Sr Li O Sr", "tags": "00000110011001011111111110001000100000011011111001110100100101001111111022111212111212111222212111111221221221112122111222122212221122221112211211111111111111", "positions_angstrom": [[9.438, 1.567, 7.2], [3.667, 6.087, 7.36], [10.252, 8.343, 5.58], [7.912, 2.169, 7.353], [0.241, 3.894, 8.482], [8.563, 8.676, 13.716], [7.354, 9.742, 13.31], [0.986, 3.529, 7.108], [6.335, 0.138, 7.115], [5.03, 4.318, 10.032], [6.616, 10.471, 10.903], [3.45, 8.221, 8.883], [4.907, 9.695, 5.223], [0.936, 4.333, 14.164], [9.073, 8.654, 8.079], [1.87, 9.148, 11.846], [0.345, 8.902, 11.529], [8.33, 2.049, 10.821], [3.071, 3.111, 11.154], [4.802, 10.277, 12.977], [0.375, 8.864, 17.208], [7.217, 7.239, 11.631], [9.726, 2.668, 11.42], [0.148, 7.636, 10.449], [9.39, 4.663, 9.223], [6.342, 1.71, 7.47], [2.511, 9.424, 8.293], [1.383, 8.343, 5.783], [2.999, 5.85, 11.22], [2.467, 2.821, 7.231], [5.47, 8.047, 7.163], [5.261, 2.635, 6.654], [5.761, 2.292, 11.61], [9.355, 0.16, 6.42], [1.267, 4.969, 6.434], [10.402, 2.577, 6.344], [9.43, 6.233, 8.82], [3.481, 10.419, 5.635], [10.253, 1.352, 8.594], [1.886, 10.47, 9.352], [5.688, 6.5, 9.047], [2.72, 5.62, 6.113], [5.441, 2.996, 13.094], [9.798, 4.214, 10.776], [6.097, 1.826, 9.114], [5.863, 8.136, 11.767], [3.853, 4.498, 11.29], [7.583, 8.795, 5.835], [6.082, 9.27, 6.3], [6.786, 1.542, 10.621], [6.075, 9.702, 12.26], [9.33, 7.728, 9.42], [2.229, 6.995, 5.35], [0.564, 1.835, 10.912], [9.071, 9.065, 6.491], [2.196, 9.582, 5.065], [4.801, 4.496, 12.67], [1.453, 8.596, 7.389], [3.56, 4.339, 5.447], [8.076, 7.906, 10.418], [3.37, 10.364, 7.275], [10.097, 10.006, 10.526], [4.518, 7.212, 8.172], [3.714, 2.834, 6.134], [9.89, 2.578, 12.998], [6.921, 5.713, 11.217], [0.174, 2.884, 14.425], [6.366, 5.204, 9.777], [4.262, 2.352, 13.975], [0.47, 0.642, 9.818], [7.708, 4.448, 9.105], [3.457, 1.497, 5.204], [0.313, 9.857, 20.909], [3.817, 2.083, 21.117], [2.115, 0.71, 18.757], [1.351, 1.855, 14.874], [3.608, 3.386, 17.086], [7.316, 0.611, 22.498], [7.271, 3.591, 17.24], [7.312, 9.856, 20.911], [0.871, 3.846, 17.115], [5.571, 3.402, 19.333], [2.073, 3.38, 19.354], [5.564, 7.018, 22.929], [7.145, 4.752, 18.808], [3.815, 0.609, 22.496], [8.899, 2.215, 17.426], [7.231, 10.137, 18.723], [0.333, 5.334, 15.82], [2.064, 8.448, 21.393], [9.065, 3.201, 21.413], [9.063, 4.575, 22.882], [2.066, 1.761, 22.933], [8.994, 7.839, 17.032], [5.565, 8.448, 21.393], [0.229, 10.228, 18.76], [1.917, 7.538, 17.596], [2.155, 1.85, 16.994], [5.659, 7.35, 17.468], [3.82, 4.407, 18.803], [3.833, 10.027, 18.646], [7.314, 5.867, 22.508], [3.814, 5.868, 22.507], [5.583, 8.648, 19.273], [9.064, 7.016, 22.928], [5.563, 9.822, 22.86], [7.641, 6.403, 17.806], [2.062, 4.575, 22.882], [5.566, 3.199, 21.414], [5.476, 0.639, 18.797], [9.489, 3.19, 15.513], [8.962, 0.856, 19.056], [0.314, 5.867, 22.506], [2.365, 5.881, 18.702], [3.812, 4.607, 20.928], [0.315, 0.611, 22.496], [7.428, 0.974, 17.035], [7.08, 8.812, 17.133], [3.795, 8.34, 17.345], [0.313, 4.609, 20.927], [5.564, 4.576, 22.882], [7.315, 4.609, 20.927], [1.998, 8.717, 19.287], [0.315, 2.086, 21.118], [9.067, 9.82, 22.861], [2.063, 7.017, 22.927], [3.633, 0.549, 16.725], [3.815, 7.331, 21.111], [0.313, 7.33, 21.11], [9.065, 8.446, 21.393], [0.004, 6.344, 17.799], [9.145, 3.735, 19.091], [2.066, 3.2, 21.413], [9.065, 1.76, 22.935], [7.314, 7.33, 21.11], [7.316, 2.085, 21.119], [0.176, 1.197, 17.25], [1.938, 6.467, 15.83], [0.575, 4.718, 18.874], [5.567, 1.76, 22.935], [2.066, 9.822, 22.862], [5.31, 5.816, 18.731], [9.031, 8.762, 19.07], [3.81, 9.856, 20.908], [8.848, 8.844, 15.246], [9.22, 6.356, 15.557], [5.823, 2.22, 17.89], [4.341, 2.531, 9.887], [7.966, 7.24, 13.075], [3.165, 7.762, 11.362], [2.663, 1.041, 12.778], [7.349, 4.96, 15.16], [5.373, 6.219, 15.884], [9.914, 8.88, 12.836], [5.736, 0.652, 15.221], [1.176, 5.485, 11.157], [6.754, 3.014, 13.96], [3.602, 4.81, 14.981]]}, "structure_after_r2SCAN": {"cell_angstrom": [10.5, 10.5, 28.0], "elements": "Si O O O O Si O Si O O O O O O O O Si O O O O Si Si O Si Si Si Si O O O O O O O O O Si O O O Si Si O O O Si O Si Si Si Si O O Si O O O O O O O Si Si O O Si Si O Si O O O O O O O Hf O O O O O O Hf Hf Hf Hf Hf Hf Hf O O Hf Hf Hf Hf Hf Hf Hf Hf Hf Hf O O O O O Hf O O O Hf O O Hf O O O O O O O O O O O O O Hf O O Hf O O O O O Hf O O O O O O O Li Li O Li Sr Sr O O Sr Li O Sr", "tags": "00000110011001011111111110001000100000011011111001110100100101001111111022111212111212111222212111111221221221112122111222122212221122221112211211111111111111", "positions_angstrom": [[9.438, 1.567, 7.2], [3.667, 6.087, 7.36], [10.252, 8.343, 5.58], [7.912, 2.169, 7.353], [0.241, 3.894, 8.482], [8.643, 8.663, 13.574], [7.503, 9.735, 13.019], [0.986, 3.529, 7.108], [6.335, 0.138, 7.115], [5.083, 4.36, 10.14], [6.57, 10.449, 10.724], [3.45, 8.221, 8.883], [4.907, 9.695, 5.223], [0.94, 4.528, 13.828], [9.073, 8.654, 8.079], [1.968, 9.209, 11.88], [0.468, 8.938, 11.478], [8.346, 2.001, 10.754], [3.111, 3.357, 11.452], [4.886, 10.192, 12.903], [0.43, 9.12, 16.978], [7.279, 7.238, 11.579], [9.72, 2.678, 11.353], [0.309, 7.873, 10.204], [9.402, 4.67, 9.22], [6.342, 1.71, 7.47], [2.511, 9.424, 8.293], [1.383, 8.343, 5.783], [3.285, 5.96, 11.727], [2.467, 2.821, 7.231], [5.47, 8.047, 7.163], [5.261, 2.635, 6.654], [5.786, 2.243, 11.587], [9.355, 0.16, 6.42], [1.267, 4.969, 6.434], [10.402, 2.577, 6.344], [9.43, 6.233, 8.82], [3.481, 10.419, 5.635], [10.253, 1.352, 8.594], [1.89, 10.492, 9.332], [5.694, 6.472, 9.01], [2.72, 5.62, 6.113], [5.658, 2.891, 13.138], [9.708, 4.22, 10.769], [6.072, 1.88, 9.09], [5.905, 8.103, 11.634], [4.115, 4.62, 11.526], [7.583, 8.795, 5.835], [6.082, 9.27, 6.3], [6.798, 1.527, 10.558], [6.134, 9.669, 12.108], [9.408, 7.736, 9.388], [2.229, 6.995, 5.35], [0.643, 2.018, 10.803], [9.071, 9.065, 6.491], [2.196, 9.582, 5.065], [5.186, 4.474, 12.794], [1.453, 8.596, 7.389], [3.56, 4.339, 5.447], [8.208, 7.93, 10.446], [3.37, 10.364, 7.275], [10.182, 10.197, 10.729], [4.518, 7.212, 8.172], [3.714, 2.834, 6.134], [9.921, 2.548, 12.922], [7.042, 5.717, 11.142], [0.231, 3.076, 14.258], [6.421, 5.205, 9.74], [4.457, 2.287, 13.991], [0.518, 0.724, 9.841], [7.715, 4.445, 9.02], [3.457, 1.497, 5.204], [0.366, 10.113, 20.67], [3.87, 2.339, 20.879], [2.171, 0.961, 18.601], [1.439, 2.124, 14.758], [3.695, 3.677, 16.864], [7.369, 0.867, 22.259], [7.355, 3.891, 16.995], [7.364, 10.113, 20.672], [0.954, 4.133, 16.875], [5.633, 3.662, 19.086], [2.121, 3.62, 19.085], [5.616, 7.274, 22.69], [7.193, 5.015, 18.576], [3.868, 0.865, 22.258], [8.966, 2.489, 17.258], [7.28, 10.407, 18.522], [0.368, 5.573, 15.56], [2.117, 8.704, 21.155], [9.117, 3.457, 21.175], [9.115, 4.831, 22.644], [2.118, 2.017, 22.694], [9.047, 8.078, 16.849], [5.617, 8.704, 21.155], [0.292, 10.481, 18.541], [1.973, 7.795, 17.337], [2.229, 2.147, 16.896], [5.729, 7.619, 17.221], [3.886, 4.672, 18.588], [3.882, 10.263, 18.425], [7.366, 6.124, 22.269], [3.866, 6.124, 22.269], [5.635, 8.9, 19.03], [9.116, 7.273, 22.69], [5.615, 10.078, 22.622], [7.693, 6.714, 17.659], [2.115, 4.831, 22.644], [5.618, 3.456, 21.176], [5.518, 0.894, 18.549], [9.58, 3.501, 15.325], [9.025, 1.117, 18.861], [0.366, 6.123, 22.268], [2.422, 6.141, 18.445], [3.865, 4.864, 20.69], [0.368, 0.867, 22.258], [7.499, 1.258, 16.861], [7.104, 9.117, 16.88], [3.855, 8.58, 17.084], [0.366, 4.865, 20.688], [5.616, 4.832, 22.643], [7.367, 4.866, 20.689], [2.055, 8.954, 19.033], [0.367, 2.342, 20.879], [9.12, 10.076, 22.623], [2.116, 7.273, 22.688], [3.638, 0.788, 16.542], [3.867, 7.587, 20.873], [0.366, 7.587, 20.871], [9.117, 8.703, 21.155], [0.064, 6.595, 17.53], [9.205, 3.999, 18.855], [2.119, 3.456, 21.175], [9.118, 2.016, 22.697], [7.366, 7.587, 20.872], [7.369, 2.342, 20.88], [0.243, 1.478, 17.069], [1.975, 6.713, 15.551], [0.644, 4.994, 18.64], [5.62, 2.016, 22.697], [2.118, 10.078, 22.623], [5.351, 6.064, 18.437], [9.079, 9.019, 18.83], [3.862, 10.112, 20.67], [8.893, 9.069, 15.064], [9.229, 6.556, 15.356], [5.863, 2.496, 17.608], [4.334, 2.594, 10.131], [7.932, 7.223, 13.064], [3.305, 7.849, 11.801], [2.772, 0.993, 12.958], [7.413, 5.08, 14.824], [5.517, 6.524, 15.593], [10.03, 8.604, 12.736], [5.94, 0.538, 15.166], [1.706, 4.681, 12.02], [7.026, 2.82, 13.898], [3.731, 5.121, 14.846]]}, "run_times": ["melt and quench of 2 cells with the learned potential PET-MAD, 64 runs (158 atoms): 2,682 to 5,552 s each on 4 vCPUs (AMD EPYC, Intel Xeon).", "r²SCAN relaxation, 128 runs (158 atoms): 75 to 1,528 s each on 16 vCPUs (AMD EPYC, Intel Xeon).", "HSE06 single point, 4 runs (158 atoms): 374 to 922 s each on 16 vCPUs (AMD EPYC, Intel Xeon)."]}